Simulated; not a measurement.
{"material": "amorphous SiO₂/largely crystalline HfO₂ with an oxide layer of 75% Yb and 25% Be", "family": "dipole layers between amorphous silica and largely crystalline hafnia", "design": {"dopant": "Be", "codopant": "Yb", "share": 75}, "added_cations_1e14_per_cm2": {"Be": 1.81, "Yb": 5.44}, "method": "Learned potentials made this structure. NEP89 quenched the two films, and PET-MAD relaxed them, and then, with every mass set to 25 u, melted the middle of the stack at 5000 K, held it at 3200 K for 4.5 ps, cooled it to 1400 K in 9 ps and then to 100 K, and relaxed it. r²SCAN in VASP at 420 eV (PAW, Γ point, dipole correction) then relaxed it for up to 12 steps, towards 0.12 eV/Å. Atoms tagged 0 stayed where the potentials put them, and those tagged 2 moved as one body. A threshold shift is the vacuum step of a blank, which is the same stack with a layer of HfO₂, less this stack's. The learned potential is poor for open 4f shells, so it melted Lu in place of Yb, and only the DFT relaxation tells the two apart. There Yb is trivalent, with its 4f electrons held in the core, so their levels are left out of the gap. Our DFT code has no PAW file of Eu, Gd or Yb with 4f in the core, so VASP calculated these cells. The undoped ones are our DFT code's.", "check_against_measurements": "This method missed its check: for six elements, differences between mean shifts were 0.32 V off, where 0.25 was allowed and predicting no change gives 0.44. That supports a large change's direction, and not its size. The other quantities are unchecked. No measured shift was compared for Be. No measured shift was compared for Yb.", "limits": "There is no silicon channel, gate metal or fixed charge, and the layer was put at the interface by hand. The potentials have no explicit long-range electrostatics. PET-MAD's energies favour large dipoles more than r²SCAN's do, so it probably exaggerates differences between layers. The slab's free faces can set its gap. The melt's height is fixed by an assumed volume for each oxide, which the added thickness mostly repeats.", "note": "This is one small glass. Its step scatters from glass to glass by 0.6 to 1.2 V, depending on the layer, so only the mean of many is a prediction. A state's shares are of its weight inside VASP's PAW spheres, and another division would give other shares.", "zero_of_the_shifts": "The blank only adds HfO₂ to HfO₂, which should shift nothing, yet its vacuum step lies 0.26 ± 0.05 V from that of the stack with no layer, for an unknown cause. So the zero of these shifts is unsure by about that much, and those from the blank were mostly more negative than the measured ones.", "threshold_shift_of_all_cells_V": {"mean": -0.31, "standard_error": 0.082, "cells": 125, "mean_from_the_stack_with_no_layer": -0.051}, "r2SCAN": {"vacuum_step_hafnia_less_silica_eV": -0.975, "slab_gap_eV": 3.852, "highest_filled_state_shares": {"Si": 0.0, "O": 0.89, "Hf": 0.06, "Yb": 0.03, "Be": 0.01}, "lowest_empty_state_shares": {"Si": 0.01, "O": 0.13, "Hf": 0.85, "Yb": 0.0, "Be": 0.0}, "threshold_shift_V": -0.443, "largest_force_left_eV_per_angstrom": 0.172, "dopants": {"Be": {"effective_coordination_number": 3.43, "oxygen_bond_angstrom": 1.609, "share_of_its_oxygens_on_Si": 0.0, "share_of_its_oxygens_on_Hf": 1.0}, "Yb": {"effective_coordination_number": 4.71, "oxygen_bond_angstrom": 2.176, "share_of_its_oxygens_on_Si": 0.46, "share_of_its_oxygens_on_Hf": 0.73}}, "Si_O_Si_bridges": 41, "oxygens_on_one_Si": 14, "O_O_bonds": 0}, "structure_from_the_learned_potentials": {"cell_angstrom": [10.5, 10.5, 29.0], "elements": "Si O O Si Si Si Si O O Si Si O Si O O O O O O Si O O Si O O O O Si O Si O Si O O O O O O Si O O O Si O Si O Si Si O Si O Si Si O O Si O O O O O O O Si O Si O O O O O O O O O Hf Hf Hf O O O Hf O Hf O Hf O Hf Hf Hf O O O Hf O O Hf Hf O O Hf Hf O O O Hf O O Hf O O Hf O O O O O Hf Hf O O Hf O O Hf O O Hf Hf O O O O O O O O O O O Hf O O O Yb O O O O Be O Yb O O O Yb O Yb Yb Yb O Be O", "tags": "0001100000110101011101100110010111110111010011111000110111100100101010101212122222122221221121121121212111221112112121221122122221112112112111221111111111111111111", "positions_angstrom": [[0.76, 0.581, 6.177], [4.452, 4.374, 8.343], [8.65, 3.185, 7.066], [3.088, 2.876, 13.87], [9.862, 5.204, 10.653], [4.683, 7.5, 6.877], [5.706, 1.906, 6.27], [0.191, 9.733, 6.884], [2.17, 0.05, 5.525], [8.631, 1.666, 6.477], [6.174, 6.452, 10.727], [6.157, 4.886, 10.634], [9.533, 9.768, 8.026], [0.546, 6.109, 14.271], [4.379, 6.017, 6.264], [0.308, 4.524, 11.811], [1.183, 1.844, 7.102], [1.524, 0.323, 11.329], [8.365, 6.461, 14.225], [8.082, 0.092, 12.992], [5.341, 3.475, 6.005], [5.686, 10.186, 9.696], [8.662, 7.311, 19.924], [3.704, 10.429, 7.78], [3.813, 7.754, 8.232], [4.201, 10.144, 11.9], [0.116, 6.589, 10.209], [9.352, 4.511, 7.67], [2.787, 3.875, 6.366], [1.155, 5.262, 13.023], [4.206, 8.718, 5.886], [7.681, 5.8, 12.923], [10.184, 9.907, 9.563], [9.341, 3.816, 15.455], [5.955, 1.664, 11.399], [6.878, 9.848, 12.137], [7.197, 1.58, 5.727], [6.544, 6.848, 12.313], [3.253, 4.302, 9.489], [4.714, 7.214, 10.663], [8.646, 0.603, 7.72], [3.634, 3.922, 10.959], [1.56, 3.396, 7.314], [2.054, 3.38, 8.859], [3.44, 7.233, 9.671], [1.912, 4.014, 13.71], [1.17, 7.403, 11.116], [3.079, 0.799, 11.387], [2.298, 8.216, 10.304], [7.62, 7.162, 8.025], [9.89, 1.242, 5.484], [4.726, 0.668, 8.81], [5.727, 0.108, 11.285], [3.222, 1.926, 12.546], [8.622, 8.436, 8.022], [0.092, 10.07, 11.123], [7.143, 7.042, 9.566], [3.646, 1.247, 9.931], [4.506, 3.622, 14.142], [9.582, 4.357, 9.266], [0.354, 4.46, 7.035], [0.283, 8.574, 11.905], [4.675, 0.869, 5.55], [4.265, 4.461, 6.719], [9.414, 0.185, 12.036], [3.661, 10.243, 6.154], [2.675, 5.834, 9.513], [8.454, 5.859, 7.441], [1.935, 6.483, 12.22], [5.608, 1.663, 7.887], [7.159, 4.296, 13.247], [6.298, 7.531, 7.138], [4.844, 3.489, 17.676], [6.58, 1.44, 23.514], [10.366, 2.646, 17.747], [5.142, 1.439, 21.988], [6.487, 2.392, 18.047], [10.397, 4.934, 21.984], [6.254, 10.188, 21.701], [9.025, 4.933, 23.452], [3.728, 6.694, 21.509], [10.392, 1.438, 21.985], [7.121, 7.937, 16.492], [5.139, 8.44, 21.994], [3.726, 10.192, 21.506], [7.727, 10.187, 23.086], [8.986, 3.178, 21.501], [3.618, 6.501, 19.346], [7.73, 6.686, 23.086], [7.73, 3.183, 23.084], [3.086, 10.445, 17.677], [2.253, 4.984, 19.296], [3.768, 8.444, 23.466], [7.66, 3.072, 14.862], [4.977, 6.438, 17.751], [8.98, 6.688, 21.501], [4.158, 10.39, 19.284], [9.029, 10.206, 19.275], [1.328, 8.439, 23.513], [8.038, 6.476, 18.702], [2.477, 6.688, 23.09], [9.272, 3.072, 19.331], [6.263, 3.187, 21.693], [7.883, 1.45, 19.233], [5.17, 9.781, 15.009], [3.512, 3.261, 19.262], [1.013, 3.186, 21.693], [6.586, 4.934, 23.514], [6.955, 9.924, 16.049], [5.845, 9.878, 17.886], [4.771, 4.9, 19.941], [2.479, 3.186, 23.087], [2.322, 2.847, 17.684], [2.374, 7.437, 18.055], [1.006, 6.688, 21.7], [10.009, 8.179, 19.91], [1.004, 10.189, 21.7], [1.67, 7.002, 16.305], [2.475, 10.19, 23.09], [9.02, 8.438, 23.456], [10.187, 4.865, 19.847], [6.319, 7.882, 18.272], [3.77, 1.439, 23.462], [3.735, 3.185, 21.504], [4.745, 5.065, 16.035], [6.255, 6.689, 21.702], [1.333, 4.936, 23.513], [10.391, 8.439, 21.986], [5.146, 4.936, 21.989], [8.666, 10.035, 17.251], [7.825, 3.861, 18.197], [6.733, 4.502, 15.947], [8.976, 10.189, 21.499], [2.704, 5.236, 16.08], [2.672, 1.347, 19.725], [6.58, 8.438, 23.516], [0.292, 9.881, 18.422], [7.577, 8.57, 19.837], [1.328, 1.442, 23.515], [5.178, 1.624, 19.622], [1.266, 1.137, 18.234], [10.333, 1.345, 19.909], [3.774, 4.937, 23.458], [9.02, 1.433, 23.459], [4.513, 8.179, 13.852], [0.294, 5.514, 17.29], [8.637, 5.698, 11.589], [4.714, 8.368, 19.758], [2.546, 2.012, 15.083], [10.318, 9.704, 16.874], [10.463, 8.2, 16.094], [8.521, 5.521, 16.707], [6.914, 1.614, 16.245], [0.843, 0.305, 16.255], [5.0, 6.493, 14.793], [9.805, 7.967, 14.159], [7.753, 1.529, 13.58], [1.056, 3.667, 16.164], [2.828, 10.431, 15.645], [5.4, 3.535, 11.992], [2.652, 8.348, 14.965], [0.78, 5.222, 18.791], [8.315, 9.598, 14.28]]}, "structure_after_r2SCAN": {"cell_angstrom": [10.5, 10.5, 29.0], "elements": "Si O O Si Si Si Si O O Si Si O Si O O O O O O Si O O Si O O O O Si O Si O Si O O O O O O Si O O O Si O Si O Si Si O Si O Si Si O O Si O O O O O O O Si O Si O O O O O O O O O Hf Hf Hf O O O Hf O Hf O Hf O Hf Hf Hf O O O Hf O O Hf Hf O O Hf Hf O O O Hf O O Hf O O Hf O O O O O Hf Hf O O Hf O O Hf O O Hf Hf O O O O O O O O O O O Hf O O O Yb O O O O Be O Yb O O O Yb O Yb Yb Yb O Be O", "tags": "0001100000110101011101100110010111110111010011111000110111100100101010101212122222122221221121121121212111221112112121221122122221112112112111221111111111111111111", "positions_angstrom": [[0.76, 0.581, 6.177], [4.452, 4.374, 8.343], [8.65, 3.185, 7.066], [3.158, 2.689, 13.778], [9.909, 5.164, 10.628], [4.683, 7.5, 6.877], [5.706, 1.906, 6.27], [0.191, 9.733, 6.884], [2.17, 0.05, 5.525], [8.631, 1.666, 6.477], [6.208, 6.351, 10.696], [6.221, 4.788, 10.575], [9.533, 9.768, 8.026], [0.568, 5.884, 14.12], [4.379, 6.017, 6.264], [0.391, 4.399, 11.678], [1.183, 1.844, 7.102], [1.584, 0.208, 11.306], [8.388, 6.251, 14.207], [8.112, -0.074, 12.839], [5.341, 3.475, 6.005], [5.669, 10.066, 9.557], [8.708, 6.981, 19.6], [3.704, 10.429, 7.78], [3.813, 7.754, 8.232], [4.262, 9.994, 11.758], [0.157, 6.548, 10.18], [9.352, 4.511, 7.67], [2.787, 3.875, 6.366], [1.252, 5.091, 12.889], [4.206, 8.718, 5.886], [7.698, 5.631, 12.888], [10.232, 9.862, 9.529], [9.368, 3.578, 15.208], [5.998, 1.511, 11.215], [6.974, 9.672, 11.911], [7.197, 1.58, 5.727], [6.577, 6.712, 12.289], [3.261, 4.282, 9.491], [4.742, 7.122, 10.671], [8.646, 0.603, 7.72], [3.682, 3.897, 10.952], [1.56, 3.396, 7.314], [2.054, 3.38, 8.859], [3.474, 7.202, 9.664], [2.017, 3.835, 13.533], [1.23, 7.327, 11.088], [3.14, 0.659, 11.319], [2.351, 8.186, 10.316], [7.62, 7.162, 8.025], [9.89, 1.242, 5.484], [4.726, 0.668, 8.81], [5.787, -0.052, 11.144], [3.354, 1.771, 12.456], [8.622, 8.436, 8.022], [0.148, 9.984, 11.083], [7.161, 7.006, 9.566], [3.641, 1.229, 9.894], [4.597, 3.371, 14.065], [9.582, 4.357, 9.266], [0.354, 4.46, 7.035], [0.328, 8.488, 11.872], [4.675, 0.869, 5.55], [4.265, 4.461, 6.719], [9.479, 0.128, 11.966], [3.661, 10.243, 6.154], [2.688, 5.816, 9.502], [8.454, 5.859, 7.441], [2.017, 6.368, 12.145], [5.608, 1.663, 7.887], [7.202, 4.109, 13.111], [6.298, 7.531, 7.138], [4.838, 3.13, 17.384], [6.633, 1.091, 23.173], [10.34, 2.241, 17.382], [5.195, 1.09, 21.647], [6.508, 2.08, 17.846], [10.45, 4.585, 21.643], [6.307, 9.839, 21.36], [9.078, 4.584, 23.111], [3.781, 6.345, 21.168], [10.445, 1.089, 21.644], [7.12, 7.679, 16.219], [5.192, 8.091, 21.653], [3.779, 9.843, 21.165], [7.78, 9.838, 22.745], [9.039, 2.83, 21.16], [3.669, 6.176, 19.056], [7.783, 6.338, 22.745], [7.783, 2.835, 22.743], [3.137, 10.179, 17.334], [2.305, 4.688, 19.017], [3.821, 8.095, 23.125], [7.671, 2.839, 14.726], [5.03, 6.138, 17.482], [9.033, 6.34, 21.161], [4.179, 10.062, 18.964], [9.084, 9.884, 18.972], [1.381, 8.09, 23.172], [8.068, 6.173, 18.37], [2.53, 6.34, 22.75], [9.316, 2.727, 18.99], [6.316, 2.838, 21.352], [7.933, 1.102, 18.941], [5.21, 9.464, 14.734], [3.525, 2.939, 18.973], [1.066, 2.837, 21.352], [6.638, 4.586, 23.173], [6.949, 9.662, 15.82], [5.862, 9.582, 17.623], [4.815, 4.558, 19.616], [2.532, 2.837, 22.746], [2.259, 2.594, 17.474], [2.437, 7.163, 17.809], [1.059, 6.339, 21.359], [10.063, 7.834, 19.579], [1.057, 9.841, 21.359], [1.716, 6.707, 16.081], [2.528, 9.841, 22.749], [9.073, 8.09, 23.116], [10.238, 4.505, 19.526], [6.351, 7.586, 17.995], [3.823, 1.09, 23.121], [3.788, 2.836, 21.164], [4.79, 4.782, 15.859], [6.308, 6.34, 21.362], [1.386, 4.587, 23.172], [10.444, 8.09, 21.645], [5.199, 4.587, 21.648], [8.688, 9.7, 16.979], [7.823, 3.532, 17.982], [6.79, 4.296, 15.76], [9.029, 9.84, 21.158], [2.749, 4.965, 15.866], [2.709, 0.998, 19.401], [6.633, 8.089, 23.175], [0.343, 9.563, 18.131], [7.626, 8.245, 19.537], [1.38, 1.093, 23.174], [5.206, 1.275, 19.353], [1.309, 0.811, 17.912], [10.394, 1.022, 19.586], [3.827, 4.588, 23.117], [9.073, 1.084, 23.118], [4.546, 7.83, 13.592], [0.341, 5.221, 17.032], [8.733, 5.666, 11.616], [4.768, 8.04, 19.453], [2.538, 1.795, 14.928], [10.352, 9.362, 16.615], [10.452, 7.837, 15.932], [8.597, 5.374, 16.376], [6.948, 1.335, 16.045], [0.876, -0.097, 15.914], [5.012, 6.168, 14.551], [9.837, 7.765, 14.001], [7.679, 1.341, 13.401], [1.039, 3.398, 15.924], [2.868, 10.144, 15.316], [5.468, 3.366, 11.9], [2.673, 8.038, 14.73], [0.836, 4.911, 18.514], [8.347, 9.391, 14.084]]}, "run_times": ["melt and quench of 2 cells with the learned potential PET-MAD, 64 runs (163 atoms): 3,358 to 9,322 s each on 4 vCPUs (AMD EPYC).", "r²SCAN relaxation in VASP, 128 runs (163 atoms): 1,114 to 22,033 s each on 16 vCPUs (AMD EPYC, Intel Xeon).", "HSE06 single point in VASP, 4 runs (163 atoms): 1,211 to 2,397 s each on 16 vCPUs (AMD EPYC, Intel Xeon)."]}